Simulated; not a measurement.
{"reaction": "Cu(hfac)2(NH2Me) → Cu(hfac)2 + MeNH2", "what": "Loss of NH2Me from bis(hexafluoroacetylacetonato)(methylamine)copper as a neutral molecule, in the gas", "ligands": {"hfac": "hexafluoroacetylacetonato", "NH2Me": "methylamine"}, "about": "Each species is calculated as one uncharged molecule in vacuum, in its lowest form found, whatever its form in a real solid, liquid or vapour. Molecules are chosen to fill series, and some have never been made.", "series": ["Loss of L from Cu(hfac)2L as a neutral molecule, in the gas"], "method": {"program": "The DFT code, in Gaussian basis sets, with all electrons and scalar relativity (X2C).", "structures": "Shapes, conformers and spins were searched with the learned potential OrbMol-v2. The lowest few of each spin were then relaxed in PBE0-D3(BJ), which also gave the harmonic vibrations. That used x2c-TZVPPall on C and H, and the energies' basis on other atoms.", "energies": "Single points on those structures, each with a search for lower electronic states, in x2c-TZVPPall (quadruple zeta from K on) with added diffuse functions, and with no counterpoise correction. Open shells are unrestricted, and so is a singlet where that lowers it. Each species has the spin that is lowest in ωB97M-V, which is the main method. ωB97M(2) is a double hybrid. Its second-order term can fail badly for a partly filled d shell, above all in the first row.", "thermal_terms": "An ideal gas at 1 bar, of rigid rotors with PBE0-D3(BJ)'s unscaled harmonic vibrations. The entropy of modes under about 100 cm⁻¹ is damped by Grimme's formula. Only one conformer counts, so entropies and free energies of floppy molecules are rough. All the methods share these terms, and the spin–orbit shift.", "charges_and_bond_orders": "Intrinsic charges and spin populations come from the DFT code's own form of intrinsic atomic orbitals, and bond orders are Wiberg–Mayer indices in similar orbitals.", "spin_orbit_coupling": "Only degenerate radicals' first-order lowering is counted, from their PBE0 orbitals, or for a free atom from the DFT code's built-in PBE atom."}, "check_against_measurements": "On 25 measured binding enthalpies of neutral ligands (mostly CO on transition metals, and amines and ethers on group 13), ωB97M-V is off by a mean of 13 kJ/mol (12%), and misses the marks that were set beforehand. Its changes between like molecules are 52% off, and 23 of the 27 clear ones have the right sign. The other methods' mean errors are PBE0-D3(BJ) 14% (a miss), r²SCAN-D4 17% (a miss), ωB97M(2) 27% (a miss), CCSD(T) 9.9% on 18. CCSD(T)'s leaves out 2 cases with a free Cu atom or opposed spins, withheld by a rule made after this check showed that such values can be far off.", "check_of_the_search": "Of 139 random reactions that were searched again, with 2.5 times the effort and other random starts, 0 of 263 species and 2 of 32 saddles came out over 4 kJ/mol lower. The largest fall in a barrier was 41 kJ/mol (13%). The reaction enthalpies moved by a mean of 0.1 kJ/mol (0.04%). That leaves out 1 whose repeat hadn't ended.", "products_less_reactants": {"enthalpy_at_298_K_kJ_per_mol": {"ωB97M-V": 77.6, "PBE0-D3(BJ)": 72.4, "r²SCAN-D4": 72.8, "ωB97M(2)": 77.4}, "agreement": "The 4 values agree on its sign. They span 5 kJ/mol, or 7% of ωB97M-V's.", "its_parts_kJ_per_mol": {"ωB97M-V electronic energy": 85.8, "spin–orbit shift": 0.0, "PBE0-D3(BJ) zero-point energy": -8.3, "heating to 298 K": 0.0}, "PBE0-D3(BJ)_entropy_at_298_K_J_per_mol_K": 147, "ωB97M-V_Gibbs_energy_at_1_bar_kJ_per_mol": {"298 K": 34, "500 K": 2, "700 K": -29}, "D3(BJ)_dispersion's_part_of_PBE0's_value_kJ_per_mol": 19.9}, "the_broken_bond_in_PBE0-D3(BJ)": {"ligand": "NH2Me", "distances_Å": {"Cu–N": 2.016}, "bond_order": 0.32, "relaxed_force_constant_N_per_m": 119, "ligand's_intrinsic_charge_e": 0.17, "ligand's_Bader_charge_e": 0.19, "electronic_energy_to_part_the_unrelaxed_fragments_kJ_per_mol": 158, "their_relaxation_afterwards_kJ_per_mol": {"the rest": -76, "the ligand": -1}}, "ceilings_on_the_rate": {"method": "A rough ceiling, as no path was searched: the equilibrium constant, times the rate at which the two products would rejoin if every collision of hard spheres 5 Å across did so, and at most kT/h. A barrier to rejoining, a change of spin or the need to line up makes the real rate lower, perhaps by powers of ten. It's the forward rate alone, in the high-pressure limit, so a small molecule at a reactor's pressure can be far slower, and a surface far faster. The rates aren't checked against measurements, and an error of 10 kJ/mol changes one 8-fold at 300 °C. The methods share their entropies, whose error can be tenfold too, and isn't in the spread.", "200 °C": {"log10_of_the_rate_per_s": {"ωB97M-V": 9.1, "PBE0-D3(BJ)": 9.7, "r²SCAN-D4": 9.7, "ωB97M(2)": 9.2}, "spread_across_methods_in_powers_of_ten": 0.6, "in_ωB97M-V": {"set_by": "the products' parting", "ΔH_kJ_per_mol": 75, "log10_of_the_prefactor_of_exp(−ΔH/RT)_per_s": 17.5}}, "300 °C": {"log10_of_the_rate_per_s": {"ωB97M-V": 10.6, "PBE0-D3(BJ)": 11.1, "r²SCAN-D4": 11.1, "ωB97M(2)": 10.7}, "spread_across_methods_in_powers_of_ten": 0.5, "in_ωB97M-V": {"set_by": "the products' parting", "ΔH_kJ_per_mol": 74, "log10_of_the_prefactor_of_exp(−ΔH/RT)_per_s": 17.4}}, "400 °C": {"log10_of_the_rate_per_s": {"ωB97M-V": 11.7, "PBE0-D3(BJ)": 12.1, "r²SCAN-D4": 12.0, "ωB97M(2)": 11.7}, "spread_across_methods_in_powers_of_ten": 0.4, "in_ωB97M-V": {"set_by": "the products' parting", "ΔH_kJ_per_mol": 72, "log10_of_the_prefactor_of_exp(−ΔH/RT)_per_s": 17.3}}}, "species": [{"species": "Cu(hfac)2(NH2Me)", "name": "bis(hexafluoroacetylacetonato)(methylamine)copper", "formula": "C11H7CuF12NO4", "spin": "doublet", "⟨S²⟩_in_ωB97M-V": 0.752, "starts_relaxed": {"by the learned potential": 48, "by DFT, until clearly higher": 3}, "in_PBE0-D3(BJ)": {"bonds_to_the_centre": [{"ligand": "hfac", "count": 1, "binds": "by 2 of its 2 possible donor atoms", "distances_Å": {"Cu–O": [1.938, 1.952]}, "sum_of_those_bonds'_orders": 0.51, "ligand's_intrinsic_charge_e": -0.69}, {"ligand": "hfac", "count": 1, "binds": "by 2 of its 2 possible donor atoms", "distances_Å": {"Cu–O": [1.94, 2.183]}, "sum_of_those_bonds'_orders": 0.37, "ligand's_intrinsic_charge_e": -0.78}, {"ligand": "NH2Me", "count": 1, "distances_Å": {"Cu–N": 2.016}, "bond_order": 0.32, "relaxed_force_constant_N_per_m": 119, "ligand's_intrinsic_charge_e": 0.17}], "angles_degrees": {"N–Cu–O": [87, 89, 100, 168], "O–Cu–O": [90, 92, 100, 170]}, "centre's_charge_e": {"intrinsic": 1.3, "Bader": 1.27}, "centre's_intrinsic_spin_population": 0.71, "dipole_moment_D": 5.35, "highest_filled_level_eV": -7.5, "orbital_gap_eV": 4.55, "zero_point_energy_kJ_per_mol": 533.1, "entropy_at_298_K_J_per_mol_K": 808, "strongest_harmonic_infrared_bands_[cm⁻¹,km/mol]": [[1192, 704], [1237, 567], [1281, 872], [1594, 544], [1708, 567]], "atoms_Å": "Cu 0.000 0.000 0.000; F 4.287 1.563 -0.855; C 3.320 2.481 -0.775; F 3.583 3.433 -1.668; F 3.372 3.028 0.438; C 1.954 1.817 -1.000; O 1.686 0.947 -0.135; C 1.192 2.204 -2.090; C -0.021 1.575 -2.379; C -0.786 1.996 -3.646; F -2.027 2.359 -3.332; F -0.206 3.017 -4.278; F -0.852 0.971 -4.495; O -0.587 0.670 -1.738; H 1.556 2.978 -2.743; F -4.460 2.592 1.559; C -3.129 2.671 1.615; F -2.755 3.748 0.927; F -2.787 2.859 2.894; C -2.418 1.415 1.068; O -1.186 1.501 1.052; C -3.224 0.326 0.685; C -2.708 -0.875 0.233; C -3.689 -2.025 -0.052; F -3.535 -2.471 -1.296; F -3.441 -3.042 0.783; F -4.966 -1.676 0.104; O -1.513 -1.213 0.035; H -4.293 0.421 0.772; C 0.092 -0.776 2.838; N 0.799 -0.985 1.567; H 0.064 0.289 3.059; H 0.573 -1.307 3.662; H -0.931 -1.130 2.735; H 0.822 -1.974 1.346; H 1.761 -0.669 1.638"}}, {"species": "Cu(hfac)2", "name": "bis(hexafluoroacetylacetonato)copper", "formula": "C10H2CuF12O4", "spin": "doublet", "⟨S²⟩_in_ωB97M-V": 0.752, "starts_relaxed": {"by the learned potential": 32, "by DFT, until clearly higher": 3}, "in_PBE0-D3(BJ)": {"bonds_to_the_centre": [{"ligand": "hfac", "count": 2, "binds": "by 2 of its 2 possible donor atoms", "distances_Å": {"Cu–O": [1.911, 1.911]}, "sum_of_those_bonds'_orders": 0.57, "ligand's_intrinsic_charge_e": -0.65}], "angles_degrees": {"O–Cu–O": [88, 92, 180]}, "centre's_charge_e": {"intrinsic": 1.3, "Bader": 1.28}, "centre's_intrinsic_spin_population": 0.69, "dipole_moment_D": 0.0, "highest_filled_level_eV": -8.12, "orbital_gap_eV": 4.75, "zero_point_energy_kJ_per_mol": 356.3, "entropy_at_298_K_J_per_mol_K": 715, "strongest_harmonic_infrared_bands_[cm⁻¹,km/mol]": [[1210, 984], [1241, 1064], [1278, 992], [1544, 457], [1695, 914]], "atoms_Å": "Cu 0.000 0.000 0.000; F -4.083 0.691 1.952; C -4.118 0.530 0.632; F -5.036 1.362 0.139; F -4.506 -0.715 0.370; C -2.723 0.782 0.035; O -1.848 0.007 0.487; C -2.563 1.794 -0.903; C -1.314 2.043 -1.458; C -1.168 3.169 -2.495; F -0.293 4.074 -2.063; F -0.723 2.670 -3.646; F -2.323 3.790 -2.732; O -0.235 1.451 -1.221; H -3.410 2.387 -1.202; F 0.293 -4.092 2.025; C 1.162 -3.189 2.472; F 2.317 -3.809 2.710; F 0.708 -2.704 3.625; C 1.311 -2.052 1.448; O 0.232 -1.460 1.210; C 2.563 -1.794 0.903; C 2.726 -0.773 -0.025; C 4.124 -0.511 -0.609; F 5.040 -1.346 -0.119; F 4.507 0.732 -0.328; F 4.098 -0.655 -1.931; O 1.851 0.003 -0.475; H 3.410 -2.388 1.201"}}, {"species": "MeNH2", "name": "methylamine", "formula": "CH5N", "smiles": "CN", "spin": "singlet"}], "run_times": ["search over shapes, conformers and spins, with the learned potential OrbMol-v2, 3 runs (7 to 36 atoms): 12 to 613 s each on 4 vCPUs (AMD EPYC, Intel Xeon).", "PBE0-D3(BJ) relaxations and vibrations, in the DFT code (36 atoms): 2,851 s on 32 vCPUs (AMD EPYC).", "single points in four functionals, with PBE0's charges and bond orders, in the DFT code (36 atoms): 610 s on 32 vCPUs (AMD EPYC).", "PBE0-D3(BJ) relaxations and vibrations, in the DFT code (29 atoms): 4,206 s on 16 vCPUs (AMD EPYC).", "single points in four functionals, with PBE0's charges and bond orders, in the DFT code (29 atoms): 487 s on 16 vCPUs (AMD EPYC).", "PBE0-D3(BJ) relaxations and vibrations, in the DFT code (7 atoms): 18 s on 4 vCPUs (AMD EPYC).", "single points in four functionals, with PBE0's charges and bond orders, in the DFT code (7 atoms): 11 s on 4 vCPUs (AMD EPYC).", "PBE0-D3(BJ) single points of the two unrelaxed fragments, in the DFT code (29 atoms): 57 s on 16 vCPUs (AMD EPYC)."]}